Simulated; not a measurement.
{"series": "Crystals in P-6m2 with 1 Li and 1 X in the primitive cell: Hall coefficients", "what_changes": "the element X, and at times its site or the structure's type", "about": "These values are gathered from the members' own records, and the series may have further members that aren't given here. A pair of members is compared in the methods that have both. The methods disagree on it if two put it in opposite orders, each by more than any stated margin, and it's otherwise too close to tell if one is within that margin. Signs are counted likewise. A percentage is null where the mean size is within the margin. Agreement between methods doesn't show that they're right.", "quantities": [{"quantity": "the mean weak-field Hall coefficient at 295 K, for equal mean free paths, in 1e-10 m³/C", "methods_and_checks": ["Plane-wave PAW DFT, on perfect crystals at zero pressure, some of which may really be disordered, or stable only at another pressure or temperature. The main method is r²SCAN. Every method takes the main one's 0 K lattice. The transport is semiclassical, and the scattering isn't calculated: all states are assumed to have equal paths. The mean is a third of the Hall tensor's trace, and is negative for electrons. Our Hall coefficients missed their lab check, which was fixed beforehand for equal paths. In 15 nonmagnetic compounds at room temperature, two of them silicides and none an aluminide, the main method's differed from the measured ones by a median 59%, with one sign wrong, and 5 of 14 elements' signs were wrong too. For equal times the compounds' differed by 57%, with no sign wrong. With the phonons' own scattering they differed by 39%, with no sign wrong, in the 14 that gave a value. Most of the measurements are of films or were read off figures, and three doubtful ones were left out. Other studies of three of our worst misses, which we looked for only afterwards, differ from those used by up to tenfold and lie nearer to ours, so these figures may overstate our errors up to twofold."], "members": [{"member": "LiPd (P-6m2)", "note": "In r²SCAN its ρλ differs 3.9-fold between directions, so a polycrystal's Hall coefficient can lie far from this mean.", "r²SCAN": -1.74, "PBEsol": -1.16, "LAK": -2.01, "HSE06": -2.1, "r²SCAN with spin–orbit coupling": -1.76}, {"member": "LiIr (P-6m2)", "note": "In r²SCAN its ρλ differs 180-fold between directions, so a polycrystal's Hall coefficient can lie far from this mean. In r²SCAN, PBEsol, LAK, HSE06 and r²SCAN with spin–orbit coupling it conducts so poorly in some direction that the Hall components with the current or the Hall voltage along it, and so their mean, may be numerically unsure.", "r²SCAN": 1.31, "PBEsol": 1.41, "LAK": 1.24, "HSE06": 2.94, "r²SCAN with spin–orbit coupling": -2.61}, {"member": "LiPt (P-6m2)", "note": "The mean Hall coefficient's sign depends on the scattering: r²SCAN's for equal paths is the opposite of that for equal times and the phonons' own scattering in PBEsol, and so may be wrong. In r²SCAN its ρλ differs 4.7-fold between directions, so a polycrystal's Hall coefficient can lie far from this mean.", "r²SCAN": -0.707, "PBEsol": -0.668, "LAK": -0.729, "HSE06": -0.681, "r²SCAN with spin–orbit coupling": -0.786}], "agreement": {"margin": 0.05, "all methods": {"on_each_member's_sign": {"agree": 2, "disagree": 1}, "on_each_pair's_order": {"agree": 1, "disagree": 2}}, "PBEsol against r²SCAN": {"on_each_member's_sign": {"agree": 3, "disagree": 0}, "on_each_pair's_order": {"agree": 3, "disagree": 0}, "mean_difference": 0.24, "mean_absolute_difference_as_percent_of_the_mean_size": 19.1, "mean_absolute_difference_in_changes_between_members_as_percent_of_their_mean_size": 17.7}, "LAK against r²SCAN": {"on_each_member's_sign": {"agree": 3, "disagree": 0}, "on_each_pair's_order": {"agree": 3, "disagree": 0}, "mean_difference": -0.121, "mean_absolute_difference_as_percent_of_the_mean_size": 9.6, "mean_absolute_difference_in_changes_between_members_as_percent_of_their_mean_size": 8.1}, "HSE06 against r²SCAN": {"on_each_member's_sign": {"agree": 3, "disagree": 0}, "on_each_pair's_order": {"agree": 3, "disagree": 0}, "mean_difference": 0.432, "mean_absolute_difference_as_percent_of_the_mean_size": 53.7, "mean_absolute_difference_in_changes_between_members_as_percent_of_their_mean_size": 65.2}, "r²SCAN with spin–orbit coupling against r²SCAN": {"on_each_member's_sign": {"agree": 2, "disagree": 1}, "on_each_pair's_order": {"agree": 1, "disagree": 2}, "mean_difference": -1.34, "mean_absolute_difference_as_percent_of_the_mean_size": 107.0, "mean_absolute_difference_in_changes_between_members_as_percent_of_their_mean_size": 127.9}}}, {"quantity": "the mean weak-field Hall coefficient at 295 K, for equal relaxation times, in 1e-10 m³/C", "methods_and_checks": ["Plane-wave PAW DFT, on perfect crystals at zero pressure, some of which may really be disordered, or stable only at another pressure or temperature. The main method is r²SCAN. Every method takes the main one's 0 K lattice. The transport is semiclassical, and the scattering isn't calculated: all states are assumed to have equal times. The mean is a third of the Hall tensor's trace, and is negative for electrons. Our Hall coefficients missed their lab check, which was fixed beforehand for equal paths. In 15 nonmagnetic compounds at room temperature, two of them silicides and none an aluminide, the main method's differed from the measured ones by a median 59%, with one sign wrong, and 5 of 14 elements' signs were wrong too. For equal times the compounds' differed by 57%, with no sign wrong. With the phonons' own scattering they differed by 39%, with no sign wrong, in the 14 that gave a value. Most of the measurements are of films or were read off figures, and three doubtful ones were left out. Other studies of three of our worst misses, which we looked for only afterwards, differ from those used by up to tenfold and lie nearer to ours, so these figures may overstate our errors up to twofold."], "members": [{"member": "LiPd (P-6m2)", "note": "In r²SCAN its ρλ differs 3.9-fold between directions, so a polycrystal's Hall coefficient can lie far from this mean.", "r²SCAN": -1.49, "PBEsol": -1.37, "LAK": -1.44, "HSE06": -1.41, "r²SCAN with spin–orbit coupling": -1.44}, {"member": "LiIr (P-6m2)", "note": "In r²SCAN its ρλ differs 180-fold between directions, so a polycrystal's Hall coefficient can lie far from this mean. In r²SCAN, PBEsol, LAK, HSE06 and r²SCAN with spin–orbit coupling it conducts so poorly in some direction that the Hall components with the current or the Hall voltage along it, and so their mean, may be numerically unsure.", "r²SCAN": 3.46, "PBEsol": 3.45, "LAK": 3.61, "HSE06": 4.11, "r²SCAN with spin–orbit coupling": 3.14}, {"member": "LiPt (P-6m2)", "note": "The mean Hall coefficient's sign depends on the scattering: r²SCAN's for equal paths is the opposite of that for equal times and the phonons' own scattering in PBEsol, and so may be wrong. In r²SCAN its ρλ differs 4.7-fold between directions, so a polycrystal's Hall coefficient can lie far from this mean.", "r²SCAN": 0.288, "PBEsol": 0.32, "LAK": 0.263, "HSE06": 0.161, "r²SCAN with spin–orbit coupling": 0.03}], "agreement": {"margin": 0.05, "all methods": {"on_each_member's_sign": {"agree": 2, "disagree": 0, "too_close_to_tell": 1}, "on_each_pair's_order": {"agree": 3, "disagree": 0}}, "PBEsol against r²SCAN": {"on_each_member's_sign": {"agree": 3, "disagree": 0}, "on_each_pair's_order": {"agree": 3, "disagree": 0}, "mean_difference": 0.0473, "mean_absolute_difference_as_percent_of_the_mean_size": 3.1, "mean_absolute_difference_in_changes_between_members_as_percent_of_their_mean_size": 2.6}, "LAK against r²SCAN": {"on_each_member's_sign": {"agree": 3, "disagree": 0}, "on_each_pair's_order": {"agree": 3, "disagree": 0}, "mean_difference": 0.0583, "mean_absolute_difference_as_percent_of_the_mean_size": 4.3, "mean_absolute_difference_in_changes_between_members_as_percent_of_their_mean_size": 3.5}, "HSE06 against r²SCAN": {"on_each_member's_sign": {"agree": 3, "disagree": 0}, "on_each_pair's_order": {"agree": 3, "disagree": 0}, "mean_difference": 0.201, "mean_absolute_difference_as_percent_of_the_mean_size": 16.4, "mean_absolute_difference_in_changes_between_members_as_percent_of_their_mean_size": 15.7}, "r²SCAN with spin–orbit coupling against r²SCAN": {"on_each_member's_sign": {"agree": 2, "disagree": 0, "too_close_to_tell": 1}, "on_each_pair's_order": {"agree": 3, "disagree": 0}, "mean_difference": -0.176, "mean_absolute_difference_as_percent_of_the_mean_size": 12.0, "mean_absolute_difference_in_changes_between_members_as_percent_of_their_mean_size": 7.5}}}, {"quantity": "the mean weak-field Hall coefficient at 295 K, for the phonons' own scattering, in 1e-10 m³/C", "methods_and_checks": ["Plane-wave PAW DFT, on perfect crystals at zero pressure, some of which may really be disordered, or stable only at another pressure or temperature. The main method is r²SCAN. The linearised Boltzmann equation was solved at 295 K, at each functional's own 0 K lattice and without spin–orbit coupling, with harmonic phonons and their couplings from density-functional perturbation theory. It leaves out thermal expansion, anharmonicity, defects and all other scattering. The mean is a third of the Hall tensor's trace, and is negative for electrons. Our Hall coefficients missed their lab check, which was fixed beforehand for equal paths. In 15 nonmagnetic compounds at room temperature, two of them silicides and none an aluminide, the main method's differed from the measured ones by a median 59%, with one sign wrong, and 5 of 14 elements' signs were wrong too. For equal times the compounds' differed by 57%, with no sign wrong. With the phonons' own scattering they differed by 39%, with no sign wrong, in the 14 that gave a value. Most of the measurements are of films or were read off figures, and three doubtful ones were left out. Other studies of three of our worst misses, which we looked for only afterwards, differ from those used by up to tenfold and lie nearer to ours, so these figures may overstate our errors up to twofold."], "members": [{"member": "LiPd (P-6m2)", "note": "In r²SCAN its ρλ differs 3.9-fold between directions, so a polycrystal's Hall coefficient can lie far from this mean.", "r²SCAN": -1.52, "PBEsol": -1.1, "RPBE": -1.7}, {"member": "LiIr (P-6m2)", "note": "In r²SCAN its ρλ differs 180-fold between directions, so a polycrystal's Hall coefficient can lie far from this mean. In r²SCAN, PBEsol, LAK, HSE06 and r²SCAN with spin–orbit coupling it conducts so poorly in some direction that the Hall components with the current or the Hall voltage along it, and so their mean, may be numerically unsure. In RPBE the resistivity hadn't converged with the scattering's mesh.", "r²SCAN": 1.13, "PBEsol": 0.969, "RPBE": 2.32}, {"member": "LiPt (P-6m2)", "note": "In r²SCAN its ρλ differs 4.7-fold between directions, so a polycrystal's Hall coefficient can lie far from this mean.", "r²SCAN": -0.004, "PBEsol": 0.114, "RPBE": 0.005}], "agreement": {"margin": 0.05, "all methods": {"on_each_member's_sign": {"agree": 2, "disagree": 0, "too_close_to_tell": 1}, "on_each_pair's_order": {"agree": 3, "disagree": 0}}, "PBEsol against r²SCAN": {"on_each_member's_sign": {"agree": 2, "disagree": 0, "too_close_to_tell": 1}, "on_each_pair's_order": {"agree": 3, "disagree": 0}, "mean_difference": 0.126, "mean_absolute_difference_as_percent_of_the_mean_size": 26.3, "mean_absolute_difference_in_changes_between_members_as_percent_of_their_mean_size": 21.9}, "RPBE against r²SCAN": {"on_each_member's_sign": {"agree": 2, "disagree": 0, "too_close_to_tell": 1}, "on_each_pair's_order": {"agree": 3, "disagree": 0}, "mean_difference": 0.34, "mean_absolute_difference_as_percent_of_the_mean_size": 52.0, "mean_absolute_difference_in_changes_between_members_as_percent_of_their_mean_size": 51.7}}}, {"quantity": "the transverse magnetoresistance at 295 K, in 10 T and for a path of 10 nm, in %", "methods_and_checks": ["Plane-wave PAW DFT, on perfect crystals at zero pressure, some of which may really be disordered, or stable only at another pressure or temperature. The main method is r²SCAN. Every method takes the main one's 0 K lattice. The transport is semiclassical, and the scattering isn't calculated: all states are assumed to have equal paths. It's a mean over three axes at right angles, and has no lab check."], "members": [{"member": "LiPd (P-6m2)", "r²SCAN": 0.33, "PBEsol": 0.52, "LAK": 0.19, "HSE06": 0.17, "r²SCAN with spin–orbit coupling": 0.32}, {"member": "LiIr (P-6m2)", "r²SCAN": 0.25, "PBEsol": 0.33, "LAK": 0.34, "HSE06": 0.37, "r²SCAN with spin–orbit coupling": 0.72}, {"member": "LiPt (P-6m2)", "r²SCAN": 0.41, "PBEsol": 0.41, "LAK": 0.41, "HSE06": 0.41, "r²SCAN with spin–orbit coupling": 0.47}], "agreement": {"margin": 0.01, "all methods": {"on_each_member's_sign": {"agree": 3, "disagree": 0}, "on_each_pair's_order": {"agree": 0, "disagree": 3}}, "PBEsol against r²SCAN": {"on_each_member's_sign": {"agree": 3, "disagree": 0}, "on_each_pair's_order": {"agree": 2, "disagree": 1}, "mean_difference": 0.09, "mean_absolute_difference_as_percent_of_the_mean_size": 27.3, "mean_absolute_difference_in_changes_between_members_as_percent_of_their_mean_size": 118.8}, "LAK against r²SCAN": {"on_each_member's_sign": {"agree": 3, "disagree": 0}, "on_each_pair's_order": {"agree": 2, "disagree": 1}, "mean_difference": -0.0167, "mean_absolute_difference_as_percent_of_the_mean_size": 23.2, "mean_absolute_difference_in_changes_between_members_as_percent_of_their_mean_size": 143.8}, "HSE06 against r²SCAN": {"on_each_member's_sign": {"agree": 3, "disagree": 0}, "on_each_pair's_order": {"agree": 2, "disagree": 1}, "mean_difference": -0.0133, "mean_absolute_difference_as_percent_of_the_mean_size": 28.3, "mean_absolute_difference_in_changes_between_members_as_percent_of_their_mean_size": 175.0}, "r²SCAN with spin–orbit coupling against r²SCAN": {"on_each_member's_sign": {"agree": 3, "disagree": 0}, "on_each_pair's_order": {"agree": 1, "disagree": 2}, "mean_difference": 0.173, "mean_absolute_difference_as_percent_of_the_mean_size": 54.5, "mean_absolute_difference_in_changes_between_members_as_percent_of_their_mean_size": 300.0}}}]}